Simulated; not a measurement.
{"formula": "La2CdCl8", "space_group": "C2/m", "property": "Bader charges", "method": {"name": "r²SCAN+rVV10, with Bader's analysis of the density", "program": "our DFT code", "known_error": "In our tests on over 100 crystals, our DFT code's and VASP's mean charges of an element differed by 0.01 e in the median, and by about 0.3 e at most, in perchlorates, where our DFT code's match a calculation with all the electrons."}, "notes": ["Sites are numbered by element in the order of the structure's list, and are given only where an element's atoms differ by 0.05 e or more.", "A Bader charge is not an oxidation state: in a salt it's usually smaller, and in an alloy it also counts how the atoms share the space.", "Our own script averages the atoms' charges, and gives any maximum of the density on a bond between two like atoms of a non-metal or metalloid to those atoms.", "The remaining notes are on the crystal's structure and ground state.", "The gap of a halide in r²SCAN+rVV10 is typically 25 to 35% too narrow, by our tests."], "structure": {"cell": {"a": 19.907, "b": 4.072, "c": 7.232, "beta": 92.22}, "sites": [["La", "4i", 0.3419, 0, 0.6782], ["Cd", "2a", 0, 0, 0], ["Cl", "4i", 0.1044, 0, 0.5297], ["Cl", "4i", 0.133, 0, 0.0296], ["Cl", "4i", 0.264, 0, 0.3118], ["Cl", "4i", 0.4889, 0, 0.766]], "relaxed_in": "r²SCAN+rVV10", "starting_structure": "a calculated one from the Alexandria database"}, "values": {"mean_charges_e": {"La": 2.11, "Cd": 1.23, "Cl": -0.68}, "charges_of_unlike_sites_e": {"Cl1": -0.67, "Cl2": -0.69, "Cl3": -0.72, "Cl4": -0.64}, "mean_basin_volumes_Å3": {"La": 20.1, "Cd": 16.2, "Cl": 29.4}}, "ground_state": {"method": "r²SCAN+rVV10", "program": "our DFT code", "energy_above_hull_meV_per_atom": 55, "magnetic_order": "none"}, "run_times": {"this_property": ["Our DFT code, r²SCAN+rVV10 single point with Bader charges (11 atoms, 135 k-points): 17 s on 16 vCPUs (Intel Xeon)."]}}